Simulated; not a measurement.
{"formula": "Sr2EuAsCl3", "space_group": "P4/mmm", "property": "relaxed structure and formation energy", "method": {"name": "r²SCAN+rVV10", "program": "dft"}, "notes": ["A learned potential took the relaxation's first steps, and DFT finished it. No distortion of lower symmetry was looked for, except any that an order of spins or orbitals brings, so the crystal may be unstable against one.", "The hull is built from a list of measured and predicted phases of these elements, in the same method. Most of those were relaxed by a learned potential and then loosely by DFT, which in a few left the potential's cell as it was.", "A label such as Cl1 counts that element's sites, in the structure's order.", "Our list of phases has no other structure of this formula, so none was compared.", "r²SCAN can make the volume of a compound of divalent Eu 5% too small.", "Its gap is called direct or indirect in the zone of the magnetic cell, which is twice as large as the crystal's primitive cell and folds its bands. r²SCAN puts europium's filled 4f states too high, so the real gap may be much wider than r²SCAN's.", "r²SCAN+rVV10 can choose the wrong magnetic order, or give one to a crystal that really has none."], "values": {"formation_energy_eV_per_atom": -2.362, "energy_above_hull_meV_per_atom": 36, "cohesive_energy_eV_per_atom": 4.26, "band_gap_eV": 0.46, "gap_is_direct": true, "least_direct_gap_eV": 0.46, "density_g_per_cm3": 3.88, "volume_Å3_per_atom": 31.12, "magnetic_order": "antiferromagnetic", "kind_of_order_is_decided_in_this_method": true, "net_moment_μB_per_formula_unit": 0.0, "dimensions_of_bonding": 3, "is_polar": false, "nearest_neighbours_Å": {"Eu–As": 3.0, "Sr–Cl": 3.0}, "neighbours": {"Sr": "4 Cl (2 at 3.00 and 2 at 3.01 Å) and 2 As at 3.01 Å [SrCl₄As₂ octahedron]", "Eu": "2 As at 3.00 Å and 4 Cl at 3.01 Å [EuAs₂Cl₄ octahedron]", "As": "2 Eu at 3.00 Å and 4 Sr at 3.01 Å", "Cl1": "4 Sr at 3.01 Å", "Cl2": "2 Sr at 3.00 Å and 2 Eu at 3.01 Å"}, "lowest_mixture_of_other_formulas": [{"formula": "SrCl2", "space_group": "Pnma", "share_of_atoms": 0.429, "formation_energy_eV_per_atom": -2.932, "structure_is_by_analogy": true}, {"formula": "Eu2AsCl", "space_group": "C2/c", "share_of_atoms": 0.286, "formation_energy_eV_per_atom": -1.983, "structure_is_by_analogy": true}, {"formula": "Sr2AsCl", "space_group": "I4_1/amd", "share_of_atoms": 0.286, "formation_energy_eV_per_atom": -2.015, "structure_is_from": "our own calculations"}], "energy_above_that_mixture_meV_per_atom": 36}, "structure": {"cell": {"a": 6.029, "c": 5.993}, "sites": [["Sr", "2e", 0, 0.5, 0.5], ["Eu", "1a", 0, 0, 0], ["As", "1b", 0, 0, 0.5], ["Cl", "1d", 0.5, 0.5, 0.5], ["Cl", "2f", 0, 0.5, 0]], "relaxed_in": "r²SCAN+rVV10", "before_relaxation": {"source": "a calculated one from the Open Quantum Materials Database", "space_group": "P4/mmm", "cell": {"a": 6.039, "c": 6.028}, "sites": [["Sr", "2e", 0, 0.5, 0.5], ["Eu", "1a", 0, 0, 0], ["As", "1b", 0, 0, 0.5], ["Cl", "1d", 0.5, 0.5, 0.5], ["Cl", "2f", 0, 0.5, 0]]}}, "notes_on_the_results": {"notes": ["Through its 2 As and 4 Cl, Sr shares edges with 4 Sr and 4 Eu, and corners with 6 Sr (Sr–Cl/As–Sr 180°). Through its 2 As and 4 Cl, Eu shares edges with 8 Sr, and corners with 6 Eu (Eu–As/Cl–Eu 180°).", "The formation energy is relative to fcc Sr (ferromagnetic in r²SCAN+rVV10, unlike the real metal; the moments lower that metal by about 8 meV per Sr atom), distorted bcc Eu (antiferromagnetic in r²SCAN+rVV10), grey As and Cl₂ molecules.", "The SrCl₂ in the mixture lies 9 meV per atom below a measured form, which is in space group Fm-3m (COD 1541509)."], "on_the_method": {"known_error": "On compounds with a large volume per atom in our tests, it missed measured formation enthalpies by 0.06 eV per atom and volumes by 1.7% on average. Its competing phases and elements may have used any of our builds. Put on one zero, their energies agreed within 0.13 meV per atom in nine of ten, but about one magnetic run in fifty ended in another state."}}, "run_times": {"relaxation_and_ground_state": ["The learned potential PET-OMat, first guess at the structure, which DFT may not use (7 atoms): 13 s on 4 vCPUs (Intel Xeon).", "r²SCAN+rVV10 single point, 11 runs (spin-polarised): from 12 s (7 atoms, 5×5×5 k-mesh, light settings) to 29 s (7 atoms, 200 k-points) on 4 vCPUs (Intel Xeon), summing to 3.4 min.", "r²SCAN+rVV10 single point, 4 runs (14 atoms, spin-polarised): from 5 s (54 k-points, light settings) to 16 s (100 k-points) on 16 vCPUs, summing to 35 s.", "r²SCAN+rVV10 relaxation (7 atoms, 5×5×5 k-mesh, spin-polarised, 3 steps): 8 s on 16 vCPUs (AMD EPYC).", "r²SCAN+rVV10 single point with band energies, 2 runs (14 atoms, 100 k-points, spin-polarised): 9 s (bands at 3 k-points) and 39 s (bands at 58 k-points) on 16 vCPUs.", "Together these used 39 vCPU-minutes."]}}